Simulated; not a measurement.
{"formula": "CsCdIrBr6", "space_group": "P312", "property": "band gap", "method": {"name": "HSE06, without phonons or spin–orbit coupling, but for the values that name the coupling", "program": "dft", "known_error": "In our tests on nine compounds of Pd, Pt or Ir without moments, none an oxide, fluoride or chloride, HSE06 missed the measured gap by 0.3 eV on average, either way."}, "notes": ["If this gap lies between the filled and the empty d levels of Ir, excitations within that shell can absorb light far below it.", "HSE06's band edges were sought on its k-mesh, at points where the ground state's bands lie at or near their edges, and where its own levels pointed to a narrower gap. So a place that symmetry doesn't fix is usually taken from those bands, and is only rough.", "The change that spin–orbit coupling makes to the gap is from HSE06 made self-consistent with it.", "Coordinates of k are in the reciprocal axes of the conventional cell."], "structure": {"cell": {"a": 6.804, "c": 8.066}, "sites": [["Cs", "1a", 0, 0, 0], ["Cd", "1d", "1/3", "2/3", 0.5], ["Ir", "1f", "2/3", "1/3", 0.5], ["Br", "6l", 0.3746, 0.0307, 0.6808]], "relaxed_in": "r²SCAN+rVV10", "starting_structure": "a calculated one from the Alexandria database"}, "values": {"band_gap_eV": 3.42, "gap_type": "indirect", "valence_top_at": "M", "conduction_bottom_at": "near k = (0.42, −0.21, 0.39)", "least_direct_gap_eV": 3.46, "least_direct_gap_at": "near k = (0.44, −0.22, 0.32)", "band_gap_with_spin_orbit_eV": 3.25, "gap_type_with_spin_orbit": "indirect, but nearly direct", "least_direct_gap_with_spin_orbit_eV": 3.27}, "ground_state": {"method": "r²SCAN+rVV10", "program": "dft", "energy_above_hull_meV_per_atom": 61, "band_gap_eV": 2.35, "band_gap_with_spin_orbit_eV": 2.16, "magnetic_order": "none"}, "run_times": {"this_property": ["HSE06 single point with band energies, 2 runs (9 atoms, bands at 5 k-points): 22 s (18 k-points) and 30 s (48 k-points) on 16 vCPUs (Intel Xeon).", "HSE06+SOC single point with band energies (9 atoms, 18 k-points, bands at 5 k-points): 3.5 min on 16 vCPUs (Intel Xeon).", "Together these used 70 vCPU-minutes."]}}